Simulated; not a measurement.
{"formula": "Tl2PtAs2S6", "space_group": "P-3", "property": "refractive index and optical absorption", "method": {"name": "r²SCAN+rVV10 by independent particles, moved to HSE06's gap, without excitons, local fields, phonons or spin–orbit coupling", "program": "dft", "known_error": "In our tests on 54 crystals with direct gaps over 1.2 eV, it missed the refractive index measured below the gap by 3% on average, while Abbe numbers were about a quarter too high, and absorption near the edge was often only half the measured."}, "notes": ["If p, d or f levels of Tl and Pt form a band edge, spin–orbit coupling mixes them, which can brighten a weak or forbidden transition, though not one that parity forbids.", "The onsets share the error of HSE06's gap. In our tests on nine compounds of Pd, Pt or Ir without moments, none an oxide, fluoride or chloride, HSE06 missed the measured gap by 0.3 eV on average, either way.", "Coordinates of k are in the reciprocal axes of the conventional cell.", "The remaining notes are on the crystal's structure and ground state.", "Without spin–orbit coupling, a narrow gap in r²SCAN+rVV10 of a compound of Sb, Te, Hg or Tl can be too wide as well as too narrow."], "structure": {"cell": {"a": 6.491, "c": 7.052}, "sites": [["Tl", "2d", "1/3", "2/3", 0.3935], ["Pt", "1a", 0, 0, 0], ["As", "2d", "1/3", "2/3", 0.9466], ["S", "6g", 0.1164, 0.3244, 0.7844]], "relaxed_in": "r²SCAN+rVV10", "starting_structure": "a calculated one, made by putting other elements into a structure from the Materials Project or the Crystallography Open Database and relaxing it with the learned potential PET-OMat"}, "values": {"refractive_index_at_long_wavelengths": 3.05, "electronic_permittivity": 9.29, "refractive_index_at_589_nm": 4.04, "refractive_index_at_589_nm_by_polarisation": {"across c": 3.86, "along c": 4.38}, "birefringence_at_long_wavelengths": 0.07, "birefringence_at_589_nm": 0.521, "abbe_number": null, "onset_of_direct_absorption_at_1_per_μm_eV": 1.95, "onset_above_band_gap_eV": 0.44, "onset_of_direct_absorption_at_10_per_μm_eV": 2.13, "direct_absorption_at_589_nm_per_μm": 8.1, "efficiency_of_an_ideal_solar_cell_0.5_μm_thick_by_direct_absorption_percent": 17.6}, "ground_state": {"method": "r²SCAN+rVV10", "program": "dft", "energy_above_hull_meV_per_atom": 11, "magnetic_order": "none"}, "notes_on_the_results": {"notes": ["Every transition is moved up by 0.61 eV, which makes the least direct gap 1.88 eV, as in HSE06. The band gap in HSE06 is 1.51 eV, and without phonons nothing is absorbed between the two.", "The transition across r²SCAN+rVV10's least direct gap, at a point near k = (0.33, −0.3, 0.21), is weak: its Kane energy 2|p|²/m is 0.07 eV, as a mean over polarisations (0.09 across c and 0.04 along c). The first transition at that point whose mean Kane energy is 1 eV or more lies 1.29 eV higher.", "Up to 9 eV, the mean ε₂, smoothed by 0.1 eV, has peaks of 6.1 at 2.3 eV, 11 at 3.1 eV, 9.0 at 3.6 eV and 11 at 5.0 eV.", "Light of 589 nm lies above the direct gap, so the index there is the real part of a complex one, which we haven't tested and which can change fast with the wavelength. The mean index doesn't rise from 656 nm to 486, where it is 3.62 and 3.46, so it has no Abbe number.", "Sunlight (AM1.5G) offers 28.8 mA/cm² above the band gap of 1.51 eV, of which a film 500 nm thick on a mirror, with no reflection at its front, absorbs 16.0 by direct transitions. With only the radiative loss of a perfect absorber with that gap, a film's efficiency would be 17.6%. With so indirect a gap a real film also absorbs with a phonon's help, as silicon does, and could be far more efficient."]}, "run_times": {"this_property": ["HSE06 single point with band energies (11 atoms, 72 k-points, bands at 2 k-points): 14 s on 16 vCPUs (AMD EPYC).", "r²SCAN+rVV10 single point with independent-particle optics (11 atoms, 150 k-points, 75-point k-mesh for the optics, 108 bands, k·p interpolation between the k-points): 27 s on 4 vCPUs (AMD EPYC).", "r²SCAN+rVV10 single point with independent-particle optics (11 atoms, 150 k-points, 1 k-point for the optics, 22 empty bands): 18 s on 4 vCPUs (AMD EPYC).", "Together these used 6.7 vCPU-minutes."]}}